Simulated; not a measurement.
{"series": "The residual resistivity of NiAl (CsCl type) with vacancies on sites of Ni", "what_changes": "their number", "about": "These values are gathered from the members' own records, and the series may have further members that aren't given here. A pair of members is compared in the methods that have both. The methods disagree on it if two put it in opposite orders, each by more than any stated margin, and it's otherwise too close to tell if one is within that margin. Signs are counted likewise. A percentage is null where the mean size is within the margin. Agreement between methods doesn't show that they're right.", "quantities": [{"quantity": "the residual resistivity, in µΩ·cm", "methods_and_checks": ["The Kubo–Greenwood formula on plane-wave DFT in VASP, with our own extrapolation from an added scattering rate η to none, in three random supercells of about 200 sites, with their atoms at rest after relaxations by a learned potential and then PBEsol. The cells' scatter leaves a value unsure by several per cent or more, in all the methods alike, so close members' order is unsure. We didn't calculate whether a crystal would hold so much disorder. We compared about 680 of our results with about 3 defects for each 100 sites, in PBEsol, with the dilute limit by another method and program, which they needn't match exactly. In hosts with ample carriers, about 530 defects with no spin gave a median of 0.99 times that limit, with four fifths between 0.78 and 1.22 times, and all between 0.3 and 2.5. Another 70 weak scatterers, whose limit is under 5 µΩ·cm, gave 0.8 to 2.3 times, and 34 that were run with spin 0.2 to 1.9. In semimetals and other hosts with few carriers, 46 gave 0.1 to 3.3 times. That leaves out the cases that we call unresolved and ten whose guests lay in another place, and no larger amount was compared. The functionals share these errors, so their spread is no bound on them. This method narrowly passed its lab check on crystals. r²SCAN (or PBEsol, for three with moments) was off by a factor of 1.32 on average, where our limit for passing is 1.35, against the measured residual resistivities of 21 crystals with 2 to 26% of vacancies or solutes. It gave 0.6 to 1.3 times the measured value, but 3.5 times for one nitride whose perfect crystal is unstable. It put in the right order all ten pairs that differ only in amount, and whose measured values differ by over 20%. None had interstitials or exchanged atoms, and none was of NiAl, TiN, Ru, Mo, Rh or Ir."], "members": [{"member": "2.8 for each 100 of all its sites, which is 6% of its Ni sites", "r²SCAN": 10.7, "PBEsol": 10.1, "LDA": 9.8}, {"member": "6.1 for each 100 of all its sites, which is 12% of its Ni sites", "r²SCAN": 21.3, "PBEsol": 20.3, "LDA": 20.0}, {"member": "11.8 for each 100 of all its sites, which is 24% of its Ni sites", "r²SCAN": 40.4, "PBEsol": 37.8, "LDA": 37.2}], "agreement": {"margin": 2.0, "all methods": {"on_each_member's_sign": {"agree": 3, "disagree": 0}, "on_each_pair's_order": {"agree": 3, "disagree": 0}}, "PBEsol against r²SCAN": {"on_each_member's_sign": {"agree": 3, "disagree": 0}, "on_each_pair's_order": {"agree": 3, "disagree": 0}, "mean_difference": -1.4, "mean_absolute_difference_as_percent_of_the_mean_size": 5.8, "mean_absolute_difference_in_changes_between_members_as_percent_of_their_mean_size": 6.7}, "LDA against r²SCAN": {"on_each_member's_sign": {"agree": 3, "disagree": 0}, "on_each_pair's_order": {"agree": 3, "disagree": 0}, "mean_difference": -1.8, "mean_absolute_difference_as_percent_of_the_mean_size": 7.5, "mean_absolute_difference_in_changes_between_members_as_percent_of_their_mean_size": 7.7}}}]}